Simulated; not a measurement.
{"formula": "CsAuCl3", "space_group": "I4/mmm", "property": "relaxed structure and ground state", "method": {"name": "LDA", "program": "dft", "in_general": "The crystal is relaxed with density functional theory in a plane-wave PAW code, using LDA, the local density approximation, with spin. DFT starts from a learned potential's guess (PET-MAD or PET-OMat) where that lies near the starting structure, and from the starting structure too where the guess goes far. A few collinear magnetic orders are tried wherever a moment survives, and the relaxation keeps the starting symmetry unless such an order lowers it. All this is at 0 K, for perfectly ordered crystals, without zero-point energy, spin–orbit coupling, a Hubbard U or long-range dispersion forces.", "caveats": ["Its PAW files were made for PBE, and in tests two programs' LDA formation energies typically differed by 0.01 eV per atom, and by 0.02 in oxides."]}, "values": {"volume_Å3_per_atom": 26.82, "density_g_per_cm3": 5.4, "formation_energy_eV_per_atom": -1.254, "band_gap_eV": 0.2, "least_direct_gap_eV": 0.26, "magnetic_order": "none"}, "structure": {"cell": {"a": 7.147, "c": 10.501}, "sites": [["Cs", "4d", 0, 0.5, 0.25], ["Au", "2a", 0, 0, 0], ["Au", "2b", 0, 0, 0.5], ["Cl", "4e", 0, 0, 0.2184], ["Cl", "8h", 0.2694, 0.2694, 0]], "relaxed_in": "LDA", "starting_structure": "a measured one from the Crystallography Open Database", "before_relaxation": {"space_group": "I4/mmm", "cell": {"a": 7.49, "c": 10.87}, "sites": [["Cs", "4d", 0, 0.5, 0.25], ["Au", "2a", 0, 0, 0], ["Au", "2b", 0, 0, 0.5], ["Cl", "4e", 0, 0, 0.212], ["Cl", "8h", 0.272, 0.272, 0]]}}, "measured": ["Measured at an unlisted temperature: a = 7.490 Å and c = 10.870 Å (Elliott and Pauling, Journal of the American Chemical Society, 1938; COD 1010201). Cells that old were often given in kX units, and so may be 0.2% too short. The relaxed volume is 12.0% smaller. In the measured cell, the relaxed fractional coordinates put every atom within 0.07 Å of its measured place."], "notes_on_the_results": {"notes": ["Relaxed CsAuCl₃: space group I4/mmm, 10 atoms in the primitive cell, 26.82 Å³ per atom, 5.40 g/cm³", "Neighbours: Cs has 12 Cl (4 at 3.59 and 8 at 3.65 Å) [CsCl₁₂ cuboctahedron]. Au1 has 6 Cl (2 at 2.29 and 4 at 2.72 Å, the nearest two 180° apart). Au2 has 6 Cl (4 at 2.33 and 2 at 2.96 Å) [AuCl₄ square]. Cl1 has 2 Au at 2.29 and 2.96 Å (180° apart) and 4 Cs at 3.59 Å. Cl2 has 2 Au at 2.33 and 2.72 Å (180° apart) and 4 Cs at 3.65 Å.", "Formation energy: −1.254 eV per atom, from bcc Cs (space group Im-3m), fcc Au (space group Fm-3m) and Cl₂ molecules.", "Magnetism: no moments survive from a start with parallel spins.", "Band gap (LDA): 0.20 eV, indirect, from a point near k = (0.39, 0, 0) to a point near k = (0.5, 0, 0). At their nearest, the two edges' k-points lie 0.10 Å⁻¹ apart. The least direct gap is 0.26 eV, at a point near k = (0.46, 0, 0). Here k is in the reciprocal axes of the conventional cell."]}, "run_times": {"this_calculation": ["LDA single point, 5 runs (10 atoms): from 5 s (75 k-points, light settings) to 11 s (6×6×6 k-mesh) on 4 vCPUs (Intel Xeon), summing to 42 s.", "LDA relaxation (10 atoms, 75 k-points, 7 steps): 16 s on 4 vCPUs (Intel Xeon).", "LDA single point with band energies, 3 runs (10 atoms, 72 k-points): from 10 s (bands at 15 k-points) to 13 s (bands at 14 k-points) on 4 vCPUs, summing to 35 s.", "Together these used 6.2 vCPU-minutes."]}}